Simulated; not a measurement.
{"series": "Crystals in I4/mcm with 2 Au and 4 X in the primitive cell: Hall coefficients", "what_changes": "the element X, and at times its site or the structure's type", "about": "These values are gathered from the members' own records, and the series may have further members that aren't given here. A pair of members is compared in the methods that have both. The methods disagree on it if two put it in opposite orders, each by more than any stated margin, and it's otherwise too close to tell if one is within that margin. Signs are counted likewise. A percentage is null where the mean size is within the margin. Agreement between methods doesn't show that they're right.", "quantities": [{"quantity": "the mean weak-field Hall coefficient at 295 K, for equal mean free paths, in 1e-10 m³/C", "methods_and_checks": ["Plane-wave PAW DFT, on perfect crystals at zero pressure, some of which may really be disordered, or stable only at another pressure or temperature. The main method is r²SCAN. Every method takes the main one's 0 K lattice. The transport is semiclassical, and the scattering isn't calculated: all states are assumed to have equal paths. The mean is a third of the Hall tensor's trace, and is negative for electrons. Our Hall coefficients missed their lab check, which was fixed beforehand for equal paths. In 15 nonmagnetic compounds at room temperature, two of them silicides and none an aluminide, the main method's differed from the measured ones by a median 59%, with one sign wrong, and 5 of 14 elements' signs were wrong too. For equal times the compounds' differed by 57%, with no sign wrong. With the phonons' own scattering they differed by 39%, with no sign wrong, in the 14 that gave a value. Most of the measurements are of films or were read off figures, and three doubtful ones were left out. Other studies of three of our worst misses, which we looked for only afterwards, differ from those used by up to tenfold and lie nearer to ours, so these figures may overstate our errors up to twofold."], "members": [{"member": "Na2Au (I4/mcm)", "note": "For a field along at least one axis, the Hall coefficient's sign depends on the scattering. In r²SCAN its bands' parts of the mean Hall coefficient for equal paths nearly cancel, so unequal scattering could change even its sign. In r²SCAN its ρλ differs 2.7-fold between directions, so a polycrystal's Hall coefficient can lie far from this mean.", "r²SCAN": -1.68, "PBEsol": -1.42, "LAK": -1.97, "HSE06": -1.72, "r²SCAN with spin–orbit coupling": -1.54}, {"member": "AuTl2 (I4/mcm)", "note": "In r²SCAN its bands' parts of the mean Hall coefficient for equal paths nearly cancel, so unequal scattering could change even its sign.", "r²SCAN": -2.6, "PBEsol": -2.54, "LAK": -2.38, "HSE06": -2.15, "r²SCAN with spin–orbit coupling": -1.7}, {"member": "AuPb2 (I4/mcm)", "note": "In r²SCAN its bands' parts of the mean Hall coefficient for equal paths nearly cancel, so unequal scattering could change even its sign.", "r²SCAN": -0.94, "PBEsol": -0.769, "LAK": -1.33, "HSE06": -0.522, "r²SCAN with spin–orbit coupling": 0.144}], "agreement": {"margin": 0.05, "all methods": {"on_each_member's_sign": {"agree": 2, "disagree": 1}, "on_each_pair's_order": {"agree": 3, "disagree": 0}}, "PBEsol against r²SCAN": {"on_each_member's_sign": {"agree": 3, "disagree": 0}, "on_each_pair's_order": {"agree": 3, "disagree": 0}, "mean_difference": 0.164, "mean_absolute_difference_as_percent_of_the_mean_size": 9.4, "mean_absolute_difference_in_changes_between_members_as_percent_of_their_mean_size": 12.0}, "LAK against r²SCAN": {"on_each_member's_sign": {"agree": 3, "disagree": 0}, "on_each_pair's_order": {"agree": 3, "disagree": 0}, "mean_difference": -0.153, "mean_absolute_difference_as_percent_of_the_mean_size": 17.2, "mean_absolute_difference_in_changes_between_members_as_percent_of_their_mean_size": 36.7}, "HSE06 against r²SCAN": {"on_each_member's_sign": {"agree": 3, "disagree": 0}, "on_each_pair's_order": {"agree": 3, "disagree": 0}, "mean_difference": 0.276, "mean_absolute_difference_as_percent_of_the_mean_size": 17.4, "mean_absolute_difference_in_changes_between_members_as_percent_of_their_mean_size": 29.5}, "r²SCAN with spin–orbit coupling against r²SCAN": {"on_each_member's_sign": {"agree": 2, "disagree": 1}, "on_each_pair's_order": {"agree": 3, "disagree": 0}, "mean_difference": 0.708, "mean_absolute_difference_as_percent_of_the_mean_size": 40.7, "mean_absolute_difference_in_changes_between_members_as_percent_of_their_mean_size": 56.9}}}, {"quantity": "the mean weak-field Hall coefficient at 295 K, for equal relaxation times, in 1e-10 m³/C", "methods_and_checks": ["Plane-wave PAW DFT, on perfect crystals at zero pressure, some of which may really be disordered, or stable only at another pressure or temperature. The main method is r²SCAN. Every method takes the main one's 0 K lattice. The transport is semiclassical, and the scattering isn't calculated: all states are assumed to have equal times. The mean is a third of the Hall tensor's trace, and is negative for electrons. Our Hall coefficients missed their lab check, which was fixed beforehand for equal paths. In 15 nonmagnetic compounds at room temperature, two of them silicides and none an aluminide, the main method's differed from the measured ones by a median 59%, with one sign wrong, and 5 of 14 elements' signs were wrong too. For equal times the compounds' differed by 57%, with no sign wrong. With the phonons' own scattering they differed by 39%, with no sign wrong, in the 14 that gave a value. Most of the measurements are of films or were read off figures, and three doubtful ones were left out. Other studies of three of our worst misses, which we looked for only afterwards, differ from those used by up to tenfold and lie nearer to ours, so these figures may overstate our errors up to twofold."], "members": [{"member": "Na2Au (I4/mcm)", "note": "For a field along at least one axis, the Hall coefficient's sign depends on the scattering. In r²SCAN its bands' parts of the mean Hall coefficient for equal paths nearly cancel, so unequal scattering could change even its sign. In r²SCAN its ρλ differs 2.7-fold between directions, so a polycrystal's Hall coefficient can lie far from this mean.", "r²SCAN": -0.31, "PBEsol": -0.461, "LAK": -0.538, "HSE06": -0.522, "r²SCAN with spin–orbit coupling": -0.339}, {"member": "AuTl2 (I4/mcm)", "note": "In r²SCAN its bands' parts of the mean Hall coefficient for equal paths nearly cancel, so unequal scattering could change even its sign.", "r²SCAN": -2.9, "PBEsol": -2.86, "LAK": -3.11, "HSE06": -3.06, "r²SCAN with spin–orbit coupling": -1.47}, {"member": "AuPb2 (I4/mcm)", "note": "In r²SCAN its bands' parts of the mean Hall coefficient for equal paths nearly cancel, so unequal scattering could change even its sign.", "r²SCAN": -0.563, "PBEsol": -0.502, "LAK": -0.697, "HSE06": -0.443, "r²SCAN with spin–orbit coupling": -0.786}], "agreement": {"margin": 0.05, "all methods": {"on_each_member's_sign": {"agree": 3, "disagree": 0}, "on_each_pair's_order": {"agree": 2, "disagree": 1}}, "PBEsol against r²SCAN": {"on_each_member's_sign": {"agree": 3, "disagree": 0}, "on_each_pair's_order": {"agree": 2, "disagree": 0, "too_close_to_tell": 1}, "mean_difference": -0.0167, "mean_absolute_difference_as_percent_of_the_mean_size": 6.7, "mean_absolute_difference_in_changes_between_members_as_percent_of_their_mean_size": 8.2}, "LAK against r²SCAN": {"on_each_member's_sign": {"agree": 3, "disagree": 0}, "on_each_pair's_order": {"agree": 3, "disagree": 0}, "mean_difference": -0.191, "mean_absolute_difference_as_percent_of_the_mean_size": 15.2, "mean_absolute_difference_in_changes_between_members_as_percent_of_their_mean_size": 3.6}, "HSE06 against r²SCAN": {"on_each_member's_sign": {"agree": 3, "disagree": 0}, "on_each_pair's_order": {"agree": 2, "disagree": 1}, "mean_difference": -0.084, "mean_absolute_difference_as_percent_of_the_mean_size": 13.0, "mean_absolute_difference_in_changes_between_members_as_percent_of_their_mean_size": 12.8}, "r²SCAN with spin–orbit coupling against r²SCAN": {"on_each_member's_sign": {"agree": 3, "disagree": 0}, "on_each_pair's_order": {"agree": 3, "disagree": 0}, "mean_difference": 0.393, "mean_absolute_difference_as_percent_of_the_mean_size": 44.6, "mean_absolute_difference_in_changes_between_members_as_percent_of_their_mean_size": 63.8}}}, {"quantity": "the transverse magnetoresistance at 295 K, in 10 T and for a path of 10 nm, in %", "methods_and_checks": ["Plane-wave PAW DFT, on perfect crystals at zero pressure, some of which may really be disordered, or stable only at another pressure or temperature. The main method is r²SCAN. Every method takes the main one's 0 K lattice. The transport is semiclassical, and the scattering isn't calculated: all states are assumed to have equal paths. It's a mean over three axes at right angles, and has no lab check."], "members": [{"member": "Na2Au (I4/mcm)", "r²SCAN": 2.2, "PBEsol": 2.2, "LAK": 2.3, "HSE06": 2.2, "r²SCAN with spin–orbit coupling": 2.1}, {"member": "AuTl2 (I4/mcm)", "r²SCAN": 3.2, "PBEsol": 3.2, "LAK": 3.4, "HSE06": 3.4, "r²SCAN with spin–orbit coupling": 2.5}, {"member": "AuPb2 (I4/mcm)", "r²SCAN": 1.9, "PBEsol": 1.9, "LAK": 1.9, "HSE06": 2.0, "r²SCAN with spin–orbit coupling": 1.6}], "agreement": {"margin": 0.01, "all methods": {"on_each_member's_sign": {"agree": 3, "disagree": 0}, "on_each_pair's_order": {"agree": 3, "disagree": 0}}, "PBEsol against r²SCAN": {"on_each_member's_sign": {"agree": 3, "disagree": 0}, "on_each_pair's_order": {"agree": 3, "disagree": 0}, "mean_difference": 0.0, "mean_absolute_difference_as_percent_of_the_mean_size": 0.0, "mean_absolute_difference_in_changes_between_members_as_percent_of_their_mean_size": 0.0}, "LAK against r²SCAN": {"on_each_member's_sign": {"agree": 3, "disagree": 0}, "on_each_pair's_order": {"agree": 3, "disagree": 0}, "mean_difference": 0.1, "mean_absolute_difference_as_percent_of_the_mean_size": 4.1, "mean_absolute_difference_in_changes_between_members_as_percent_of_their_mean_size": 15.4}, "HSE06 against r²SCAN": {"on_each_member's_sign": {"agree": 3, "disagree": 0}, "on_each_pair's_order": {"agree": 3, "disagree": 0}, "mean_difference": 0.1, "mean_absolute_difference_as_percent_of_the_mean_size": 4.1, "mean_absolute_difference_in_changes_between_members_as_percent_of_their_mean_size": 15.4}, "r²SCAN with spin–orbit coupling against r²SCAN": {"on_each_member's_sign": {"agree": 3, "disagree": 0}, "on_each_pair's_order": {"agree": 3, "disagree": 0}, "mean_difference": -0.367, "mean_absolute_difference_as_percent_of_the_mean_size": 15.1, "mean_absolute_difference_in_changes_between_members_as_percent_of_their_mean_size": 46.2}}}]}